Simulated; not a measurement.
{"formula": "SrCa2SnTe4", "space_group": "P2/m", "property": "spin–orbit splittings at the band edges", "method": {"name": "r²SCAN with spin–orbit coupling", "program": "dft", "known_error": "In our tests on 11 semiconductors with no atom heavier than tellurium, r²SCAN's split-off energies were typically 5% under the measured ones (in Carrier and Wei, arXiv:cond-mat/0403409), while its gaps are usually too narrow, and its spin splittings have had only one test against measurement (Sakano et al., arXiv:1205.3005)."}, "notes": ["The bands, and so the gap, were made self-consistent with spin–orbit coupling, with no atom moved.", "The crystal has an inversion, which with time reversal keeps every level twofold, so no band's spins are split.", "Coordinates of k are in the reciprocal axes of the conventional cell.", "The remaining notes are on the crystal's structure and ground state.", "The gap in r²SCAN+rVV10 is typically 20 to 30% too narrow, by our tests."], "structure": {"cell": {"a": 7.885, "b": 4.548, "c": 7.912, "beta": 109.41}, "sites": [["Sr", "1a", 0, 0, 0], ["Ca", "1f", 0, 0.5, 0.5], ["Ca", "1g", 0.5, 0, 0.5], ["Sn", "1e", 0.5, 0.5, 0], ["Te", "2m", 0.2536, 0, 0.7444], ["Te", "2n", 0.2584, 0.5, 0.2593]], "relaxed_in": "r²SCAN+rVV10", "starting_structure": "a calculated one from the Alexandria database"}, "values": {"r²SCAN_gap_without_the_coupling_eV": 2.0, "r²SCAN_gap_with_the_coupling_eV": 1.92, "valence_top_at": "zone-boundary point k = (0, 0, 0.5)", "conduction_bottom_at": "zone-boundary point k = (0.5, 0, 0)", "valence_spin_splitting_meV": 0, "valence_spin_splitting_coefficient_α_eV_Å": 0, "conduction_spin_splitting_meV": 0, "conduction_spin_splitting_coefficient_α_eV_Å": 0}, "ground_state": {"method": "r²SCAN+rVV10", "program": "dft", "energy_above_hull_meV_per_atom": 35, "magnetic_order": "none"}, "notes_on_the_results": {"notes": ["Without the coupling, neither edge is a threefold level that lies clear of the other bands, so no split-off energy is given."]}, "run_times": {"this_property": ["r²SCAN single point, 2 runs (8 atoms): 8 s (32 k-points) and 24 s (128 k-points) on 4 vCPUs (AMD EPYC).", "r²SCAN single point with band energies, 2 runs (8 atoms, 32 k-points): 9 s (bands at 29 k-points) and 20 s (bands at 94 k-points) on 4 vCPUs (AMD EPYC).", "r²SCAN+SOC single point with band energies (8 atoms, 32 k-points, with a search for the band edges over many further k-points): 12 s on 16 vCPUs (AMD EPYC).", "Together these used 7.3 vCPU-minutes."]}}